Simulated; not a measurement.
{"formula": "Sc6Sb5As", "space_group": "C2/m", "property": "relaxed structure and formation energy", "method": {"name": "r²SCAN", "program": "dft", "known_error": "On compounds other than oxides and halides in our tests, it missed measured formation enthalpies by 0.06 eV per atom and volumes by 1.6% on average. Its competing phases and elements may have used any of our builds. Put on one zero, their energies agreed within 0.13 meV per atom in nine of ten, but about one magnetic run in fifty ended in another state."}, "notes": ["A learned potential took the relaxation's first steps, and DFT finished it. No distortion of lower symmetry was looked for, except any that an order of spins or orbitals brings, so the crystal may be unstable against one.", "The values with spin–orbit coupling rest on a further run, with no atom moved. All the others leave it out.", "The hull is built from a list of measured and predicted phases of these elements, in the same method. Most of those were relaxed by a learned potential and then loosely by DFT, which in a few left the potential's cell as it was.", "In our tests the cohesive energies of 22 transition metals missed by 0.4 eV per atom on average, and a compound carries its elements' errors in proportion.", "The states at the Fermi level are averaged over about 0.1 eV.", "A label such as Sc1 counts that element's sites, in the structure's order.", "Our list of phases has no other structure of this formula, so none was compared."], "structure": {"cell": {"a": 7.125, "b": 12.324, "c": 7.126, "beta": 109.48}, "sites": [["Sc", "4i", 0.2623, 0, 0.7462], ["Sc", "8j", 0.2401, 0.3399, 0.7409], ["Sb", "2a", 0, 0, 0], ["Sb", "4g", 0, 0.3286, 0], ["Sb", "4h", 0, 0.1656, 0.5], ["As", "2d", 0, 0.5, 0.5]], "relaxed_in": "r²SCAN", "before_relaxation": {"source": "a calculated one from the Alexandria database", "space_group": "C2/m", "cell": {"a": 7.139, "b": 12.347, "c": 7.126, "beta": 109.49}, "sites": [["Sc", "4i", 0.2636, 0, 0.7472], ["Sc", "8j", 0.2394, 0.3402, 0.7401], ["Sb", "2a", 0, 0, 0], ["Sb", "4g", 0, 0.3276, 0], ["Sb", "4h", 0, 0.1652, 0.5], ["As", "2d", 0, 0.5, 0.5]]}}, "values": {"formation_energy_eV_per_atom": -1.184, "energy_above_hull_meV_per_atom": 16, "cohesive_energy_eV_per_atom": 4.5, "band_gap_eV": 0.0, "states_at_fermi_level_per_eV_per_atom": 0.14, "unenhanced_sommerfeld_coefficient_mJ_per_K2_per_mol_of_atoms": 0.34, "density_g_per_cm3": 5.37, "volume_Å3_per_atom": 24.58, "magnetic_order": "none", "formation_energy_with_spin_orbit_eV_per_atom": -1.184, "band_gap_with_spin_orbit_eV": 0.0, "states_at_fermi_level_with_spin_orbit_per_eV_per_atom": 0.14, "dimensions_of_bonding": 3, "is_polar": false, "nearest_neighbours_Å": {"Sc–As": 2.79, "Sc–Sb": 2.91}, "neighbours": {"Sc1": "1 As at 2.82 Å and 5 Sb (2 at 2.92, 2 at 2.93 and 1 at 3.00 Å)", "Sc2": "1 As at 2.79 Å and 5 Sb (2 at 2.91, 2 at 2.92 and 1 at 2.98 Å)", "Sb1": "6 Sc (4 at 2.91 and 2 at 3.00 Å) [octahedron, angles 85 to 95°]", "Sb2": "6 Sc (2 at 2.91, 2 at 2.93 and 2 at 2.98 Å) [octahedron, angles 85 to 93°]", "Sb3": "6 Sc at 2.92 Å [octahedron, angles 85 to 92°]", "As": "6 Sc (4 at 2.79 and 2 at 2.82 Å) [AsSc₆ octahedron]"}, "shortest_distances_of_other_pairs_Å": {"Sc–Sc": 3.95}, "lowest_mixture_of_other_formulas": [{"formula": "ScSb", "space_group": "Fm-3m", "share_of_atoms": 0.833, "formation_energy_eV_per_atom": -1.121, "structure_is_from": "the Materials Project"}, {"formula": "ScAs", "space_group": "Fm-3m", "share_of_atoms": 0.167, "formation_energy_eV_per_atom": -1.593, "structure_is_from": "the Materials Project"}], "energy_above_that_mixture_meV_per_atom": 16}, "notes_on_the_results": {"notes": ["The formation energy is relative to hcp Sc (ferromagnetic in r²SCAN, unlike the real metal; the moments lower that metal by about 40 meV per Sc atom), rhombohedral Sb and black As (not its usual form).", "No lower state came from starting with parallel spins."]}, "run_times": {"relaxation_and_ground_state": ["The learned potential PET-MAD, first guess at the structure, which DFT may not use (12 atoms): 9 s on 4 vCPUs (AMD EPYC).", "r²SCAN single point, 2 runs (12 atoms): 18 s (36 k-points, spin-polarised) and 18 s (5×5×5 k-mesh, light settings) on 4 vCPUs (AMD EPYC).", "r²SCAN single point, 3 runs (12 atoms): from 9 s (5×5×5 k-mesh, spin-polarised, light settings) to 12 s (288 k-points) on 16 vCPUs (AMD EPYC), summing to 31 s.", "r²SCAN relaxation (12 atoms, 135 k-points, 5 steps): 16 s on 16 vCPUs (AMD EPYC).", "r²SCAN single point with band energies (12 atoms, 180 k-points, bands at 241 k-points): 28 s on 16 vCPUs (AMD EPYC).", "r²SCAN single point with density of states (12 atoms, 4×4×4 k-mesh, 8×8×8 k-mesh for the density of states): 12 s on 16 vCPUs (AMD EPYC).", "r²SCAN+SOC single point with density of states (12 atoms, 4×4×4 k-mesh, 8×8×8 k-mesh for the density of states): 43 s on 16 vCPUs (AMD EPYC).", "Together these used 38 vCPU-minutes."]}}